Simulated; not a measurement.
{"formula": "Cd4ZnS5", "space_group": "R3m", "property": "electronic permittivity and Born charges", "method": {"name": "HSE06 perturbation theory, with the ions held, on the structure from r²SCAN", "program": "dft", "known_error": "In our tests of HSE06 on 19 crystals without moments, the electronic permittivity was typically 2% from the measured one, and at worst 35% too low."}, "notes": ["Those differ slightly, which adds to the error of any difference between the runs, and can by itself fail a check.", "The indices and the reflectance, at normal incidence, hold well below the gap and above the vibrations, and the polarisability is by Clausius and Mossotti's relation. A single permittivity is a mean over directions, and the single index and the reflectance follow from the mean electronic permittivity. The principal indices are listed lowest first, and the birefringence is their spread.", "Tensors have x along a and y in the plane of a and b, and a Born tensor is that of the atom at its site's listed position, with a row for each direction of the field. An element's sites are numbered in the structure's order.", "The structure's stability wasn't tested in HSE06.", "The remaining notes are on the crystal's structure and ground state.", "The gap in r²SCAN is typically 20 to 30% too narrow, by our tests."], "caution": "Some of these results are doubtful; see the notes after them.", "values": {"electronic_permittivity": 5.18, "refractive_index": 2.28, "principal_refractive_indices": [2.271, 2.271, 2.286], "birefringence": 0.015, "reflectance_below_the_gap": 0.152, "electronic_polarisability_Å3_per_formula_unit": 33.6, "electronic_permittivity_tensor": [[5.16, 0, 0], [0, 5.16, 0], [0, 0, 5.23]], "born_charges_e": [{"site": "Cd1", "mean": 2.16, "tensor": [[2.14, 0, 0], [0, 2.14, 0], [0, 0, 2.21]]}, {"site": "Cd2", "mean": 2.18, "tensor": [[2.13, 0, 0], [0, 2.13, 0], [0, 0, 2.26]]}, {"site": "Cd3", "mean": 2.15, "tensor": [[2.14, 0, 0], [0, 2.14, 0], [0, 0, 2.17]]}, {"site": "Cd4", "mean": 2.16, "tensor": [[2.14, 0, 0], [0, 2.14, 0], [0, 0, 2.21]]}, {"site": "Zn", "mean": 2.16, "tensor": [[2.22, 0, 0], [0, 2.22, 0], [0, 0, 2.03]]}, {"site": "S1", "mean": -2.16, "tensor": [[-2.13, 0, 0], [0, -2.13, 0], [0, 0, -2.22]]}, {"site": "S2", "mean": -2.16, "tensor": [[-2.14, 0, 0], [0, -2.14, 0], [0, 0, -2.21]]}, {"site": "S3", "mean": -2.19, "tensor": [[-2.28, 0, 0], [0, -2.28, 0], [0, 0, -2.02]]}, {"site": "S4", "mean": -2.16, "tensor": [[-2.14, 0, 0], [0, -2.14, 0], [0, 0, -2.21]]}, {"site": "S5", "mean": -2.14, "tensor": [[-2.09, 0, 0], [0, -2.09, 0], [0, 0, -2.23]]}]}, "structure": {"cell": {"a": 4.078, "c": 50.371}, "sites": [["Cd", "3a", 0, 0, 0], ["Cd", "3a", 0, 0, 0.1963], ["Cd", "3a", 0, 0, 0.4019], ["Cd", "3a", 0, 0, 0.5981], ["Zn", "3a", 0, 0, 0.7988], ["S", "3a", 0, 0, 0.0503], ["S", "3a", 0, 0, 0.2465], ["S", "3a", 0, 0, 0.4524], ["S", "3a", 0, 0, 0.6484], ["S", "3a", 0, 0, 0.8449]], "relaxed_in": "r²SCAN", "starting_structure": "a calculated one from the Alexandria database"}, "ground_state": {"method": "r²SCAN", "program": "dft", "energy_above_hull_meV_per_atom": 24, "magnetic_order": "none"}, "notes_on_the_results": {"notes": ["The field's k-mesh was a little too coarse. So HSE06's response is corrected by two thirds of the change that r²SCAN shows from that mesh to a converged one, since HSE06's electronic permittivity changed by about that share in our tests. Uncorrected, the mean electronic permittivity is 5.04."]}, "run_times": {"this_property": ["HSE06 single point (10 atoms, 25 k-points): 17 s on 16 vCPUs (AMD EPYC).", "HSE06 DFPT permittivity and Born charges with their ground state (10 atoms, 25 k-points): 7.1 min on 16 vCPUs (AMD EPYC).", "r²SCAN DFPT permittivity and Born charges with their ground state (10 atoms, 25 k-points): 85 s on 4 vCPUs (AMD EPYC).", "r²SCAN DFPT permittivity and Born charges with their ground state (10 atoms, 100 k-points, further k-points of its own for the field's response): 34 s on 16 vCPUs (AMD EPYC).", "Together these used 2.2 vCPU-hours."]}}